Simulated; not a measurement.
{"formula": "Ag2Ga2TeS3", "space_group": "C2", "property": "point defect", "of": {"defect": "F on S's site", "site": ["S", "4c", 0.2492, 0.7123, 0.7033]}, "method": {"name": "HSE06 supercell at one k-point, with the atoms held where r²SCAN left them after a search in PBEsol, and corrected for its size", "program": "VASP 6.6.1, with our DFT code for the band gap and the permittivities, and pydefect 0.10.1 for the correction"}, "notes": ["Charges from +1 to −1 were calculated, in a supercell of 48 atoms whose images lie 10.7 Å apart. There, at one mean-value k-point, away from Γ, VASP relaxed twelve defect structures with PBEsol, and then, with r²SCAN, the best at each charge that the defect held. A relaxation stops, often at its first step in the second functional, once it is predicted to gain under 4 meV more in the first or 8 meV in the second, and that gain is counted. One that runs out of steps may have up to 50 meV left. The size correction (after Kumagai and Oba) uses a static permittivity of 9.7 to 10.4 by axis. Of two sites it is on the one that is lowest at a charge of +1, by 0.21 eV in PBEsol. Its other charges were started only there, and on another site its levels may differ.", "Only the nearest neighbours are listed, so longer bonds may be left out.", "The remaining notes are on the crystal's structure and ground state.", "r²SCAN puts Cu's and Ag's filled d levels too high, so such a compound's gap is typically 0.6 to 1.1 eV too narrow, and can close."], "caution": "Some of these results are doubtful; see the notes after them.", "values": {"host_band_gap_eV": 1.92, "stable_charges": null, "transition_levels": [{"charges": "+1/-1", "above_valence_band_eV": null, "below_conduction_band_eV": null}]}, "structure": {"cell": {"a": 12.124, "b": 5.797, "c": 6.044, "beta": 117.53}, "sites": [["Ag", "4c", 0.143, 0, 0.8735], ["Ga", "4c", 0.1292, 0.4557, 0.3928], ["Te", "2a", 0, 0.703, 0], ["S", "2b", 0, 0.2462, 0.5], ["S", "4c", 0.2492, 0.7123, 0.7033]], "relaxed_in": "r²SCAN", "starting_structure": "a calculated one, made by putting other elements into a structure from the Materials Project or the Crystallography Open Database and relaxing it with the learned potential PET-OMat"}, "ground_state": {"method": "r²SCAN", "program": "our DFT code", "energy_above_hull_meV_per_atom": 25, "magnetic_order": "none"}, "notes_on_the_results": {"notes": ["VASP then ran HSE06 on three of the defect's structures and on the perfect cell, with the atoms held. Those are the states that were stable in r²SCAN or might become so, and the hybrid hasn't tested any other charge. The valence-band top is the perfect cell's highest level, moved by r²SCAN's step from its k-point to the true top, and the gap of 1.9 eV is HSE06's by our DFT code. These values leave out spin–orbit coupling, which narrows the ground state's gap by 0.02 eV.", "As the Fermi level rises through the gap, the defect's charge seems to go from +1 to −1. (+1/−1) isn't settled: at a charge of 0, the search for a trapped electron found only one that has at most a quarter of its orbital on any one atom, and whose depth this method can't give. Whatever that state's energy, the charges +1 and −1 cross 1.64 eV above the valence-band top and 0.27 eV below the conduction-band bottom, so the donor level is at least that deep. The charge of −1 may not be stable at all, since the state at a charge of 0 may lie lower.", "Counting from the valence-band top, the study from r²SCAN's energies, in the same gap, has (+1/−1) at 1.52 eV.", "At a charge of +1, it has 2 Ga at 1.99 Å, where S had 2 Ga at 2.30 Å and 2 Ag at 2.59 Å (of which 2 Ag are now 3.81 to 3.99 Å away), and lies 0.9 Å off the site, and 2 Ag atoms have moved 0.6 to 0.8 Å away from the defect's site. At a charge of −1, it has 1 Ga at 1.84 Å and 1 Ag at 2.62 Å, where S had 2 Ga at 2.30 Å and 2 Ag at 2.59 Å (of which 1 Ag is now 2.95 Å away and 1 Ga is now 2.69 Å away), and lies 1.0 Å off the site, and one Ga atom has moved 0.8 Å off its site.", "These further numbers aren't settled. By HSE06's own states, at +1, 0 and −1, (+1/0) lies 0.06 eV inside the conduction band."], "on_the_method": {"known_error": "Twenty donors' levels were 0.13 eV from measured ones on average, but the eight deeper than 0.1 eV were 0.3 off and the worst 1.2."}}, "run_times": {"this_property": ["Our DFT code, r²SCAN single point (8 atoms, 60 k-points): 7 s on 4 vCPUs (Intel Xeon).", "Our DFT code, HSE06 single point with band energies (8 atoms, 75 k-points, bands at 3 k-points): 1.9 min on 16 vCPUs (Intel Xeon).", "Our DFT code, r²SCAN single point with band energies (8 atoms, 5×5×5 k-mesh, bands at 4 k-points): 16 s on 4 vCPUs (Intel Xeon).", "Our DFT code, r²SCAN DFPT Γ-point phonons, permittivity and Born charges with their ground state (8 atoms, 120 k-points, 8×8×8 k-mesh for the density and further k-points of its own for the field's response): 99 s on 16 vCPUs (AMD EPYC).", "pydefect, finite-size charge corrections, 18 runs: 2 to 4 s each on 4 vCPUs, summing to 52 s.", "Its runs, timed or not, include those on the perfect crystal, and the semilocal search for the defect's structures."]}}